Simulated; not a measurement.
{"material": "amorphous P₁O₂.₁₄N₀.₂₄ on monolayer WS₂", "family": "amorphous insulators on monolayer channels", "design": {"channel": "WS2", "host": "P", "guest": null, "share": 0.1, "nitrogen": 0.1}, "what": "one periodic stack of amorphous P₁O₂.₁₄N₀.₂₄ and monolayer WS₂, with two interfaces", "formula": "W12H8N9O83P37S24", "method": "A stack is periodic, with one perfect trigonal prismatic sheet of 12 formula units between the two faces of a film of the insulator. The film was melted and quenched alone by the learned potential PET-MAD, with every mass set to 25 u, and four hydrogens on each face, which extra anions balance (two H₂O in an oxide). Restraints kept it within 21 Å, the anions apart, and each hydrogen on an anion near its face. That potential, with D3's dispersion, laid the sheet on the film and set the stack's height. Then r²SCAN+rVV10 relaxed its atoms for up to about eight steps at Γ, and r²SCAN at one other k-point lined up the sheet and the film's middle by the potentials at their atoms. The insulator's edges are medians over 4 cells of the glass alone, which PET-MAD quenched and r²SCAN relaxed. They are from PBE0 with 1/ε∞ of exact exchange, in one snapshot of PET-MAD's zero-point and 300 K vibrations. The sheet is cut from the 2H crystal, as r²SCAN+rVV10 relaxes that. Its edges are the free sheet's in HSE06, each moved as spin–orbit coupling moves r²SCAN's. The code is our DFT code, but for the crystal, the spin–orbit shifts and the glass's ε∞, which are VASP's.", "check_against_measurements": {"summary": "This method failed its check, against 20 barriers for holes by photoemission on MoS₂ and WS₂ of one or more layers. A change of insulator was 1.31 eV off (root mean square), where 0.5 was allowed and predicting no change gives 1.28. The values were 1.0 eV off, and the worst, one each of TiO₂ and ZnO, 2.5 eV. Three changes of channel on silica were 0.95 eV off, against 0.57. Six conduction edges by internal photoemission were from 0.4 eV too low to 1.4 eV too high. These figures are from before hydrogen was tethered to the anions in the melt. The channel's gap, which the barrier for electrons subtracts, is unchecked, as are the density, the permittivity and the bonds.", "properties": {}}, "caveats": ["The barriers rest on the dipoles of the film's faces, which the potential and the assumed amount of hydrogen set, and the standard errors leave that out. The potential feels no long-range field, and nothing keeps a film unpolarised. So a stack's barriers are for the film's middle, between faces whose own can differ by 2 eV. An insulator that is grown on a sheet may meet it quite differently, and its screening of the sheet's gap isn't included.", "A stack has a gap if r²SCAN gives it over 0.3 eV at its one k-point. The others are averaged in, and the mean is unsound if they are the majority.", "By our own rule, a cell is partly crystallised if its cations' strongest Bragg peak is over half a perfect crystal's. Glassy ones have 0.15 to 0.4 of it, and some lie between.", "The hybrid's gaps of these glasses can miss those of real films by about 2 eV either way. Silica's is 9.9 eV against a measured 8.9 (Afanas'ev and Stesmans, 2000).", "The quick quench leaves defects in some films, such as molecules of water, or silicon with under four anions."], "this_stack": {"electron_barrier_ev": null, "hole_barrier_ev": null, "r2scan_gap_at_one_k_point_ev": 0.076}, "mean_of_all_stacks": {"electron_barrier_ev": null, "hole_barrier_ev": null, "percent_with_a_gap": 43.75}, "partly_crystallised": false, "strongest_bragg_peak_of_the_cations": 0.277, "closest_pair_across_without_hydrogen": {"atoms": "S–O", "angstrom": 2.78}, "hydrogens_on_no_anion": 0, "oxygens_with_two_or_more_hydrogens": 1, "quench_ps": 15.0, "structure_from_learned_potential": {"lattice_angstrom": [[10.97, 0.0, 0.0], [-5.485, 9.5, 0.0], [0.0, 0.0, 27.776]], "sites_fractional": [["W", 0.1551, 0.6609, 0.0518], ["S", 0.8233, 0.3276, 0.9957], ["S", 0.8222, 0.3279, 0.1078], ["W", 0.3221, 0.9949, 0.0515], ["S", 0.9894, 0.6613, 0.995], ["S", 0.9879, 0.6615, 0.1073], ["W", 0.1569, 0.1611, 0.0523], ["S", 0.822, 0.8269, 0.9946], ["S", 0.8218, 0.8279, 0.1066], ["W", 0.3218, 0.4939, 0.0533], ["S", 0.9914, 0.1617, 0.9958], ["S", 0.9884, 0.16, 0.108], ["W", 0.4886, 0.8288, 0.0523], ["S", 0.157, 0.494, 0.9966], ["S", 0.1544, 0.4949, 0.1089], ["W", 0.489, 0.3275, 0.052], ["S", 0.1561, 0.9957, 0.9951], ["S", 0.1553, 0.9931, 0.108], ["W", 0.6556, 0.661, 0.0515], ["S", 0.3227, 0.3295, 0.9962], ["S", 0.3231, 0.3274, 0.1091], ["W", 0.8231, 0.9946, 0.051], ["S", 0.4867, 0.6608, 0.9977], ["S", 0.4907, 0.6631, 0.1089], ["W", 0.6555, 0.1611, 0.0514], ["S", 0.3219, 0.8271, 0.9955], ["S", 0.3215, 0.8284, 0.1082], ["W", 0.8227, 0.4946, 0.0512], ["S", 0.4895, 0.1619, 0.9952], ["S", 0.4896, 0.1607, 0.1082], ["W", 0.9895, 0.8283, 0.051], ["S", 0.6557, 0.4944, 0.9952], ["S", 0.6571, 0.4955, 0.1078], ["W", 0.9898, 0.3274, 0.052], ["S", 0.6554, 0.994, 0.9951], ["S", 0.6572, 0.996, 0.1072], ["O", 0.7566, 0.9298, 0.5854], ["O", 0.0718, 0.621, 0.5123], ["P", 0.2638, 0.4676, 0.2586], ["O", 0.0034, 0.4961, 0.9085], ["P", 0.679, 0.6597, 0.8683], ["O", 0.5386, 0.262, 0.6837], ["N", 0.3763, 0.7966, 0.3603], ["O", 0.4725, 0.6463, 0.338], ["P", 0.343, 0.4637, 0.6363], ["O", 0.909, 0.2644, 0.316], ["P", 0.7835, 0.8908, 0.378], ["O", 0.1658, 0.5452, 0.836], ["O", 0.0263, 0.8875, 0.7205], ["O", 0.2334, 0.028, 0.7758], ["O", 0.3106, 0.4064, 0.4512], ["O", 0.587, 0.0071, 0.2128], ["P", 0.6286, 0.1375, 0.7698], ["O", 0.1449, 0.2358, 0.537], ["P", 0.6683, 0.0672, 0.6722], ["P", 0.7259, 0.4422, 0.5759], ["P", 0.8913, 0.1136, 0.3064], ["P", 0.4772, 0.4813, 0.7967], ["P", 0.287, 0.8609, 0.3479], ["P", 0.9884, 0.8019, 0.2353], ["O", 0.3402, 0.6011, 0.2329], ["N", 0.6282, 0.5391, 0.3138], ["N", 0.0939, 0.8585, 0.8936], ["O", 0.5653, 0.6094, 0.7608], ["N", 0.2661, 0.1786, 0.4111], ["P", 0.3139, 0.9401, 0.7611], ["O", 0.6974, 0.2986, 0.8797], ["O", 0.8958, 0.195, 0.8996], ["P", 0.7827, 0.6669, 0.3137], ["P", 0.7535, 0.283, 0.8343], ["O", 0.5895, 0.8575, 0.7622], ["O", 0.8472, 0.8085, 0.526], ["P", 0.2059, 0.0562, 0.374], ["O", 0.1732, 0.3682, 0.6189], ["O", 0.9991, 0.6348, 0.8346], ["O", 0.7428, 0.0272, 0.2837], ["O", 0.5899, 0.5147, 0.8386], ["O", 0.0534, 0.602, 0.6044], ["O", 0.3311, 0.1047, 0.2316], ["P", 0.6791, 0.9564, 0.2298], ["O", 0.0577, 0.9496, 0.3691], ["O", 0.1001, 0.9179, 0.2721], ["P", 0.6515, 0.7722, 0.7742], ["O", 0.8197, 0.8523, 0.4229], ["O", 0.9376, 0.1857, 0.5927], ["O", 0.4257, 0.4116, 0.6116], ["O", 0.2715, 0.1213, 0.3199], ["O", 0.417, 0.8183, 0.5502], ["O", 0.3749, 0.5318, 0.8182], ["O", 0.3482, 0.6136, 0.8986], ["P", 0.9951, 0.6286, 0.3719], ["O", 0.2489, 0.7992, 0.7814], ["P", 0.7098, 0.6525, 0.5206], ["O", 0.762, 0.9866, 0.4965], ["O", 0.6156, 0.7256, 0.5314], ["O", 0.9762, 0.489, 0.3468], ["O", 0.7018, 0.1985, 0.6389], ["P", 0.2735, 0.3219, 0.4011], ["O", 0.949, 0.457, 0.2547], ["O", 0.9716, 0.8315, 0.8076], ["O", 0.8015, 0.0499, 0.663], ["O", 0.4311, 0.417, 0.3747], ["O", 0.1911, 0.1461, 0.6988], ["O", 0.1675, 0.3374, 0.3741], ["O", 0.6118, 0.7961, 0.2414], ["P", 0.6284, 0.2941, 0.642], ["O", 0.9858, 0.9948, 0.6288], ["O", 0.4154, 0.34, 0.7785], ["O", 0.8146, 0.4334, 0.5392], ["O", 0.5309, 0.9445, 0.6675], ["N", 0.4484, 0.6712, 0.4301], ["P", 0.4822, 0.51, 0.3296], ["N", 0.8621, 0.6907, 0.2665], ["P", 0.0209, 0.5182, 0.8565], ["P", 0.0927, 0.2955, 0.5722], ["O", 0.6989, 0.571, 0.5693], ["P", 0.9774, 0.7607, 0.8587], ["O", 0.7148, 0.1423, 0.7242], ["P", 0.3395, 0.6685, 0.5605], ["P", 0.8852, 0.0389, 0.6182], ["O", 0.8587, 0.6288, 0.746], ["O", 0.6824, 0.571, 0.4769], ["P", 0.474, 0.7461, 0.381], ["P", 0.3266, 0.5546, 0.4606], ["O", 0.1764, 0.3357, 0.228], ["P", 0.7502, 0.8834, 0.5312], ["O", 0.3412, 0.4985, 0.6867], ["P", 0.137, 0.6612, 0.4603], ["O", 0.1928, 0.3504, 0.8775], ["O", 0.7614, 0.45, 0.6328], ["O", 0.5819, 0.2952, 0.5869], ["O", 0.35, 0.5703, 0.5154], ["O", 0.9158, 0.3835, 0.825], ["O", 0.7172, 0.1287, 0.8152], ["O", 0.0111, 0.1238, 0.2797], ["P", 0.1081, 0.5697, 0.5617], ["P", 0.2607, 0.0288, 0.2748], ["O", 0.8697, 0.0507, 0.359], ["O", 0.8629, 0.6377, 0.3578], ["P", 0.1825, 0.0239, 0.7212], ["O", 0.2966, 0.9755, 0.3828], ["P", 0.2665, 0.4969, 0.8612], ["O", 0.6294, 0.8742, 0.3768], ["O", 0.3224, 0.9312, 0.2965], ["O", 0.1778, 0.537, 0.4499], ["N", 0.8257, 0.6838, 0.8817], ["O", 0.0665, 0.726, 0.215], ["O", 0.8138, 0.9996, 0.2003], ["O", 0.1578, 0.4707, 0.2986], ["O", 0.2627, 0.7992, 0.4563], ["O", 0.6833, 0.2989, 0.7847], ["O", 0.2758, 0.9549, 0.705], ["P", 0.9962, 0.4232, 0.2993], ["O", 0.0567, 0.4089, 0.5489], ["P", 0.9133, 0.7771, 0.755], ["O", 0.1247, 0.7442, 0.3416], ["O", 0.9569, 0.8776, 0.1978], ["O", 0.3644, 0.4314, 0.29], ["O", 0.6859, 0.7739, 0.8298], ["N", 0.4739, 0.0419, 0.7705], ["O", 0.5916, 0.6598, 0.9091], ["O", 0.379, 0.6144, 0.605], ["O", 0.7977, 0.8257, 0.7486], ["O", 0.7833, 0.8069, 0.3311], ["N", 0.0067, 0.6221, 0.426], ["H", 0.5087, 0.7366, 0.2369], ["H", 0.0266, 0.6292, 0.2272], ["H", 0.1135, 0.2455, 0.2464], ["H", 0.8682, 0.9465, 0.2026], ["H", 0.9916, 0.2233, 0.8901], ["H", 0.9068, 0.2804, 0.9139], ["H", 0.4517, 0.637, 0.9033], ["H", 0.1925, 0.9145, 0.8801]]}, "structure_after_r2scan": {"lattice_angstrom": [[10.97, 0.0, 0.0], [-5.485, 9.5, 0.0], [0.0, 0.0, 27.776]], "sites_fractional": [["W", 0.1609, 0.6854, 0.0503], ["S", 0.8283, 0.3515, 0.9945], ["S", 0.8281, 0.3524, 0.1067], ["W", 0.3281, 0.0194, 0.0504], ["S", 0.9954, 0.6854, 0.9936], ["S", 0.9941, 0.6864, 0.106], ["W", 0.1625, 0.1856, 0.0507], ["S", 0.8273, 0.8514, 0.9926], ["S", 0.8282, 0.8525, 0.1047], ["W", 0.3284, 0.5198, 0.0515], ["S", 0.9975, 0.1867, 0.9945], ["S", 0.9944, 0.1844, 0.1066], ["W", 0.4949, 0.8539, 0.0509], ["S", 0.1625, 0.5187, 0.9951], ["S", 0.1607, 0.5193, 0.1074], ["W", 0.4956, 0.3529, 0.0505], ["S", 0.1625, 0.02, 0.9939], ["S", 0.1606, 0.0176, 0.1065], ["W", 0.6613, 0.6856, 0.0498], ["S", 0.329, 0.3541, 0.9948], ["S", 0.3292, 0.3522, 0.1072], ["W", 0.8287, 0.0191, 0.0493], ["S", 0.4932, 0.6866, 0.9957], ["S", 0.4966, 0.6874, 0.1073], ["W", 0.6614, 0.1854, 0.0502], ["S", 0.3279, 0.8525, 0.9942], ["S", 0.3274, 0.8527, 0.1069], ["W", 0.8289, 0.5191, 0.0499], ["S", 0.4948, 0.1861, 0.994], ["S", 0.4951, 0.1855, 0.1067], ["W", 0.9948, 0.8523, 0.0493], ["S", 0.6617, 0.5188, 0.9941], ["S", 0.6627, 0.5199, 0.1065], ["W", 0.9954, 0.3522, 0.0506], ["S", 0.6609, 0.0191, 0.9936], ["S", 0.6636, 0.0202, 0.1059], ["O", 0.7612, 0.9246, 0.5871], ["O", 0.0783, 0.6219, 0.5136], ["P", 0.2689, 0.4573, 0.2604], ["O", 0.0012, 0.4939, 0.9068], ["P", 0.6629, 0.6377, 0.8662], ["O", 0.5436, 0.2684, 0.6841], ["N", 0.3811, 0.7906, 0.3607], ["O", 0.4756, 0.6368, 0.3393], ["P", 0.3382, 0.4631, 0.6387], ["O", 0.9141, 0.2554, 0.3174], ["P", 0.7864, 0.8825, 0.3795], ["O", 0.1592, 0.5375, 0.8334], ["O", 0.0162, 0.8841, 0.7211], ["O", 0.2217, 0.0166, 0.7773], ["O", 0.3135, 0.3972, 0.454], ["O", 0.5878, 0.9869, 0.2136], ["P", 0.6183, 0.1355, 0.7696], ["O", 0.1489, 0.2367, 0.5403], ["P", 0.6668, 0.0705, 0.6727], ["P", 0.7245, 0.4444, 0.5751], ["P", 0.896, 0.1047, 0.3075], ["P", 0.4677, 0.4705, 0.7913], ["P", 0.2896, 0.8532, 0.3491], ["P", 0.9905, 0.7886, 0.2363], ["O", 0.3484, 0.5906, 0.2349], ["N", 0.6315, 0.5291, 0.3166], ["N", 0.0758, 0.8541, 0.8935], ["O", 0.5561, 0.6056, 0.7583], ["N", 0.2637, 0.1686, 0.4123], ["P", 0.3054, 0.937, 0.7558], ["O", 0.6909, 0.3045, 0.8791], ["O", 0.8772, 0.1898, 0.9008], ["P", 0.7856, 0.6571, 0.316], ["P", 0.7438, 0.283, 0.8339], ["O", 0.5784, 0.8524, 0.7642], ["O", 0.8572, 0.8076, 0.5278], ["P", 0.2052, 0.0461, 0.3752], ["O", 0.1712, 0.3681, 0.6215], ["O", 0.0013, 0.6364, 0.8332], ["O", 0.7487, 0.0191, 0.2841], ["O", 0.5785, 0.4988, 0.8335], ["O", 0.0589, 0.6032, 0.6055], ["O", 0.3358, 0.0995, 0.2335], ["P", 0.6842, 0.9421, 0.2311], ["O", 0.0578, 0.937, 0.3704], ["O", 0.1021, 0.9099, 0.2719], ["P", 0.6398, 0.7656, 0.7748], ["O", 0.823, 0.8484, 0.4252], ["O", 0.9363, 0.1848, 0.5941], ["O", 0.4211, 0.4045, 0.6181], ["O", 0.2704, 0.1116, 0.3213], ["O", 0.4245, 0.8153, 0.5511], ["O", 0.3614, 0.513, 0.8148], ["O", 0.3281, 0.5729, 0.8983], ["P", 0.9991, 0.6192, 0.3726], ["O", 0.2385, 0.789, 0.7687], ["P", 0.7162, 0.6565, 0.5186], ["O", 0.7962, 0.0053, 0.4999], ["O", 0.6273, 0.7368, 0.5266], ["O", 0.9781, 0.4806, 0.3467], ["O", 0.7071, 0.2048, 0.6397], ["P", 0.2759, 0.3144, 0.4033], ["O", 0.9534, 0.4446, 0.2548], ["O", 0.9605, 0.8257, 0.8079], ["O", 0.7981, 0.049, 0.664], ["O", 0.4343, 0.4086, 0.3776], ["O", 0.165, 0.1505, 0.7088], ["O", 0.1728, 0.335, 0.3765], ["O", 0.621, 0.7835, 0.2448], ["P", 0.6323, 0.2993, 0.6423], ["O", 0.9899, 0.0004, 0.6317], ["O", 0.4117, 0.3334, 0.7702], ["O", 0.8144, 0.4379, 0.5384], ["O", 0.5286, 0.9502, 0.6662], ["N", 0.4487, 0.6609, 0.4307], ["P", 0.4851, 0.5001, 0.332], ["N", 0.8657, 0.6808, 0.269], ["P", 0.0167, 0.5146, 0.8547], ["P", 0.0915, 0.2942, 0.5744], ["O", 0.6907, 0.569, 0.5674], ["P", 0.9641, 0.7507, 0.8574], ["O", 0.7103, 0.1404, 0.7253], ["P", 0.3445, 0.6657, 0.5613], ["P", 0.8854, 0.0387, 0.6203], ["O", 0.846, 0.6249, 0.7456], ["O", 0.6918, 0.5756, 0.475], ["P", 0.4763, 0.7372, 0.3818], ["P", 0.3302, 0.5463, 0.4627], ["O", 0.1825, 0.3252, 0.2299], ["P", 0.7674, 0.8903, 0.5319], ["O", 0.3363, 0.5017, 0.689], ["P", 0.1426, 0.6542, 0.4612], ["O", 0.1635, 0.3211, 0.8671], ["O", 0.7634, 0.4559, 0.6317], ["O", 0.5826, 0.2968, 0.5871], ["O", 0.3582, 0.5659, 0.5173], ["O", 0.9066, 0.3804, 0.8238], ["O", 0.7033, 0.1263, 0.8163], ["O", 0.0169, 0.1141, 0.2817], ["P", 0.1131, 0.57, 0.5629], ["P", 0.262, 0.0207, 0.2758], ["O", 0.8719, 0.0414, 0.3601], ["O", 0.8668, 0.6294, 0.3598], ["P", 0.1683, 0.027, 0.7245], ["O", 0.2975, 0.9667, 0.3841], ["P", 0.2483, 0.4713, 0.8566], ["O", 0.6319, 0.8648, 0.378], ["O", 0.3236, 0.9236, 0.2977], ["O", 0.1803, 0.527, 0.4535], ["N", 0.8118, 0.6652, 0.8791], ["O", 0.0707, 0.7134, 0.2177], ["O", 0.8184, 0.986, 0.2012], ["O", 0.1626, 0.4622, 0.2998], ["O", 0.2697, 0.7904, 0.4559], ["O", 0.6727, 0.2968, 0.7841], ["O", 0.2689, 0.9744, 0.7019], ["P", 0.0004, 0.4134, 0.2998], ["O", 0.0582, 0.4081, 0.5505], ["P", 0.902, 0.7733, 0.755], ["O", 0.1277, 0.7348, 0.3421], ["O", 0.9557, 0.8585, 0.1975], ["O", 0.3675, 0.4199, 0.2926], ["O", 0.6688, 0.7576, 0.8306], ["N", 0.4641, 0.0377, 0.7679], ["O", 0.5727, 0.6253, 0.9079], ["O", 0.3824, 0.6094, 0.606], ["O", 0.7881, 0.8243, 0.7501], ["O", 0.7846, 0.7962, 0.3332], ["N", 0.0123, 0.6123, 0.4266], ["H", 0.5183, 0.7226, 0.2395], ["H", 0.0291, 0.6153, 0.229], ["H", 0.1196, 0.2346, 0.248], ["H", 0.8715, 0.9309, 0.2028], ["H", 0.9649, 0.2014, 0.8877], ["H", 0.906, 0.2839, 0.9124], ["H", 0.4327, 0.597, 0.9021], ["H", 0.1735, 0.9142, 0.8794]]}, "definitions": "The barrier for holes is the channel's valence edge less the insulator's, and that for electrons is the insulator's conduction edge less the channel's. By our own rule, the glass's valence edge passes over one filled level for every 20 anions, which in oxides usually puts it 0.2 to 0.7 eV under the highest, and with nitrogen can put it further. Its conduction edge passes over up to as many empty levels that are spread over fewer than ten atoms.", "notes_on_the_results": {"why_null": "Most of this design's stacks have no gap, so charge can cross their interfaces and pin the line-up. The mean barriers are left null, as are those of each stack with no gap."}, "run_times": ["r²SCAN and HSE06 on the channel in our DFT code, 2 runs (3 to 12 atoms): 22 to 28 s each on 16 vCPUs (AMD EPYC, Intel Xeon).", "melt, quench and vibrations of the glass with PET-MAD, 6 runs (115 atoms): 1,892 to 2,780 s each on 4 vCPUs (AMD EPYC).", "r²SCAN relaxation of the glass in our DFT code, 4 runs (115 atoms): 360 to 850 s each on 16 vCPUs (AMD EPYC, Intel Xeon).", "levels of the glass in our DFT code, once with HSE06 and twice with dielectric-dependent PBE0, 4 runs (115 atoms): 270 to 405 s each on 16 vCPUs (AMD EPYC).", "r²SCAN relaxation of the glass in our DFT code, with no result, 2 runs: 661 to 1,967 s each on 16 vCPUs (AMD EPYC).", "melt and quench of the film with PET-MAD, 16 runs (137 atoms): 954 to 2,561 s each on 4 vCPUs (AMD EPYC, Intel Xeon).", "relaxation of the sheet on the film with PET-MAD and D3, 16 runs (173 atoms): 258 to 877 s each on 4 vCPUs (AMD EPYC, Intel Xeon).", "r²SCAN+rVV10 relaxation of the stack in our DFT code, 16 runs (173 atoms): 67 to 237 s each on 16 vCPUs (AMD EPYC, Intel Xeon)."]}